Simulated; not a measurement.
{"formula": "CrFe", "space_group": "P4/nmm", "property": "optical response and colour of a metal", "method": {"name": "r²SCAN", "program": "dft", "known_error": "In our tests on 21 metals, its reflectance near 633 nm missed the measured one by 4 percentage points in the median, but by 19 to 28 in copper, TiN and AuAl₂, and in an earlier test by 38 in VN."}, "notes": ["The spectrum is that of independent particles, without local fields or spin–orbit coupling. The free electrons' damping isn't calculated, but taken as 0.1 eV. The transitions between bands are smeared by 0.1 eV, and their lifetimes, which would smooth peaks and dips, are left out.", "A reflectance is a flat surface's at normal incidence, and the colour is that of its mirror reflection in daylight. They and ε are means over polarisations. The film is free-standing and has that mean ε, and the sunlight is AM1.5G. The sphere is far smaller than the wavelength, and a value for a range is a mean over photon energy. The dip is the lowest clear local minimum from 390 to 750 nm, and its place is only rough.", "These are the figures of the magnetic order that is given, and can change much with that order. The plasma energy and colour can be far off if the moments are false.", "The lowest plasmon is taken as the first energy at which ε₁ rises through zero with an ε₂ under 2, or under 5 if that zero is sharp. The strongest peak of energy loss can lie far higher. Over 8 eV ε₁ often grazes zero, so the plasmon can be many eV wide, and another zero could have counted. Its energy hasn't been tested against measurement.", "The remaining notes are on the crystal's structure and ground state.", "r²SCAN puts the magnetic metals Cr, Fe and Co too low in energy beside many of their compounds, so one that has been made can seem unstable, most of all where that element is among its competing phases.", "r²SCAN can give a metal moments that are too large, or that the real one lacks, and can choose the wrong order."], "values": {"unscreened_plasma_energy_of_free_electrons_eV": 3.71, "least_unscreened_plasma_energy_over_polarisations_eV": 2.93, "polarisation_of_plasmon_and_onset": "across c", "lowest_plasmon_eV": 16.21, "interband_onset_eV": null, "reflectance_percent": {"450 nm": 55, "550 nm": 57, "633 nm": 58, "650 nm": 58}, "permittivity_at_633_nm": {"ε1": 3.5, "ε2": 30}, "dip_in_reflectance": {"wavelength_nm": 460, "reflectance_percent": 55}, "interband_ε2": {"0.5 eV": 43, "0.75 eV": 49, "1 eV": 41, "1.25 eV": 33, "1.5 eV": 31, "2 eV": 30, "3 eV": 22, "5 eV": 8.8}, "colour_CIELAB": {"L*": 80, "a*": 1, "b*": 2, "C*": 2}, "sunlight_absorbed_by_an_opaque_piece_percent": 41, "daylight_through_a_10_nm_film_percent": 16, "width_of_hyperbolic_range_eV": 0.0, "absorption_of_a_small_sphere_in_water_um2_per_um3": {"400 to 700 nm": 10, "700 to 1350 nm": 3.9}, "mean_interband_ε2_from_800_to_2500_nm": 40}, "structure": {"origin_choice": 2, "cell": {"a": 4.078, "c": 5.921}, "sites": [["Cr", "2a", 0.75, 0.25, 0], ["Cr", "2c", 0.25, 0.25, 0.2384], ["Fe", "2b", 0.75, 0.25, 0.5], ["Fe", "2c", 0.25, 0.25, 0.743]], "relaxed_in": "r²SCAN", "starting_structure": "a calculated one from the Alexandria database"}, "ground_state": {"method": "r²SCAN", "program": "dft", "energy_above_hull_meV_per_atom": 211, "magnetic_order": "ferrimagnetic"}, "notes_on_the_results": {"notes": ["The free electrons' plasma energy is 3.71 eV (4.0 across c and 2.9 along c). The plasmon is given for light polarised across c, where the crystal conducts best. That polarisation's ε₁ first rises through zero at 0.53 eV, but with an ε₂ of 62 that is too damped to count as a plasmon. The lowest zero that is sharp, or has little loss, is the plasmon at 16.21 eV.", "Up to 8 eV, the mean ε₂ of the transitions between bands has a local peak of 53 at 0.7 eV. For light polarised across c, the ε₂ of the transitions between bands is already over 1 at 0.3 eV, the lowest energy that is looked at, so no onset is given. A clear window, in which it stays under 1 just above the plasmon, is looked for only where the plasmon lies under 5 eV.", "The absorption of a small sphere of it in water has no strong, clear peak between 0.5 and 5 eV, but rises to 55 μm² per μm³ by 5 eV. The sphere's plasmon needs ε₁ near −3.5 and a small ε₂.", "From 0.69 eV to 1.18 eV, ε₁ is negative for one polarisation and positive for another, and that is the widest of several such stretches. But to count as hyperbolic it has to be larger in size than ε₂ in both, and no such range is 0.05 eV wide. Within that stretch it comes nearest at 0.80 eV, where ε is −4.9 + 55i across c and 23 + 36i along c.", "The remaining notes are on the crystal's structure and ground state.", "Another structure of this formula, one from Alexandria in space group Cmme, lies 18 meV per atom below the crystal."]}, "run_times": {"this_property": ["r²SCAN single point with independent-particle optics (8 atoms, 864 k-points, 138 bands, k·p interpolation between the k-points, spin-polarised): 5.1 min on 4 vCPUs (Intel Xeon)."]}}